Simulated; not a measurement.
{"molecule": "HfCp(OH)3", "what": "How (cyclopentadienyl)trihydroxohafnium ionises, takes up an electron and breaks into ions, in the gas", "formula": "C5H8HfO3", "ligands": {"Cp": "cyclopentadienyl", "OH": "hydroxo"}, "about": "Each species is calculated as one molecule in vacuum, in its lowest form found. Molecules are chosen to fill series, and some have never been made.", "series": ["The ions of MCp(OH)3, in the gas", "The ions of Hf(OH)3X, in the gas", "The ions of HfCpX3, in the gas", "The ions of HfCp₄₋ₙ(OH)ₙ, in the gas", "The ions of HfCp(OH)ₙ, in the gas", "Ions by the loss of Cp from MCp(OH)3, in the gas", "Ions by the loss of X from Hf(OH)3X, in the gas", "Ions by the loss of Cp from HfCpX3, in the gas", "Ions by the loss of Cp from HfCp(OH)ₙ, in the gas", "Ions by the loss of OH from MCp(OH)3, in the gas", "Ions by the loss of OH from Hf(OH)3X, in the gas", "Ions by the loss of X from HfCpX3, in the gas", "Ions by the loss of OH from HfCp₄₋ₙ(OH)ₙ, in the gas", "Ions by the loss of OH from HfCp(OH)ₙ, in the gas"], "method": {"program": "PySCF 2.15.1, with density fitting. Our own code converges most of its orbitals, by direct minimisation, moves the atoms, and does some of its sums in a faster order.", "structures": "Relaxed in ωB97X-D3(BJ) and def2-TZVP (def2-SVP on C and H past 12 atoms), with core potentials beyond Kr, and with diffuse s and p functions for an anion. Differences of its forces gave the harmonic vibrations. Hirshfeld's charges and spins rest on spherical, spin-restricted Hartree–Fock atoms in their ground configurations, with fractional fillings.", "search": "A neutral's shapes, conformers and spins were searched with the learned potential OrbMol-v2, and then with DFT. Each ion was relaxed in its likely spins, first in def2-SVP, from the neutral's structure, from forms that the potential proposed and, with up to 8 atoms, from stretched and bent ones. It's the lowest form that any start reached, even if its bonds changed. Other isomers weren't searched for, and may lie lower.", "energies": "Differences of single points on those structures, with all electrons and scalar relativity (X2C), in x2c-TZVPPall with diffuse s, p and d functions (on H, x2c-TZVPall with a diffuse s). Each electronic state is the lowest found in ωB97X-D3(BJ), and the other methods start from it. Open shells are unrestricted, and so is a singlet where that was found to lower it. The main method is ωB97M-V, whose VV10 term is added after convergence, and B2GP-PLYP is a double hybrid. Each species has the spin that is lowest in ωB97M-V, unless all three other functionals put another lower. PBE0, and r²SCAN more so, tend to spread a hole or an extra electron too widely, which makes such ions too stable. An anion counts only if it holds its electron, in ωB97M-V and at its own structure, since the energy of one that doesn't depends on the basis.", "shared_terms": "Every method's value includes the same spin–orbit shift, from two-component X2C with Boettger's screening, in a split-valence basis, with 30% exact and 70% non-collinear Slater exchange, whose spin part is scaled where a transition metal's spin would otherwise change. In tests that scaling itself lowered a state by up to 0.14 eV (2% of an ionisation energy), and which states had it isn't recorded. The shift can also miss much of a degenerate level's lowering, which matters most in small radicals of heavy metals. Adiabatic values and thresholds are for 0 K, with the same unscaled zero-point energies. Vertical ones have none. An affinity is positive where the anion lies below the neutral.", "neutrals_whose_search_was_refined_in_PBE0-D3(BJ)_in_dft": ["HfCp(OH)3", "Hf(OH)3", "Cp", "HfCp(OH)2", "OH"]}, "checks_against_measurements": ["On 24 measured vertical ionisation energies of transition metals' compounds (d⁰ and d¹⁰ halides and oxides, metallocenes and two carbonyls), ωB97M-V is off by a mean of 0.22 eV (2.3%), which passes the limit of 5% that was set beforehand, as do its trends. It had no case like this one, so this counts as unchecked.", "On 23 measured adiabatic ionisation energies of transition metals' compounds (small oxides, carbonyls, Cp compounds and three monofluorides), ωB97M-V is off by a mean of 0.22 eV (2.9%), which passes the limit of 5% that was set beforehand, as do its trends. It had no case like this one, so this counts as unchecked.", "On 36 measured adiabatic electron affinities of transition metals' compounds (mostly oxides and carbonyls, with only two halides), ωB97M-V is off by a mean of 0.20 eV (9.8%), which passes the limit of 12% that was set beforehand, as do its trends. It had no case like this one, so this counts as unchecked.", "On 14 measured vertical detachment energies (two thirds of them of metal halides' closed-shell anions), ωB97M-V is off by a mean of 0.13 eV (2.7%), but that is too few to judge. It gave no value for 1 more. Its mean signed error is -2.0%, and its largest is 0.22 eV. Its differences between related molecules are 17% off, and 5 of the 5 that are clearly not zero have the right sign. The other methods' mean errors are PBE0-D3(BJ) 11.1% on 14, r²SCAN-D4 15.0% on 14, B2GP-PLYP-D3(BJ) 5.4% on 14, CCSD(T) 1.2% on 14.", "On 16 measured thresholds of dissociative ionisation (of halomethanes, three hydrides and three carbonyls), ωB97M-V is off by a mean of 0.25 eV (2.1%), which passes the limit of 3% that was set beforehand, as do its trends. It had no case like this one, so this counts as unchecked.", "Vertical affinities and the other thresholds have no check of their own."], "check_of_the_search": "120 of these molecules, of up to 25 atoms, were drawn at random and calculated again from other starts, with twice the search. Of 63 main-group ones, 59 kept their ionisation energies and adiabatic affinity within 0.05 eV (about 0.5% of an ionisation energy), and in 1 a value changed by over 0.2 eV or only one search found the ion. Of 57 with a transition metal, 54 kept their ionisation energies and adiabatic affinity within 0.05 eV (about 0.5% of an ionisation energy), and in none a value changed by over 0.2 eV or only one search found the ion.", "check_in_a_second_code": "Psi4 1.11 repeated ωB97M-V's single points for 56 small molecules drawn at random, from its own first guess and with no search for the electronic state. Of 99 adiabatic ionisation energies and affinities, 88 agree within 0.02 eV (about 0.2% of an ionisation energy, or 1% of an affinity), and 9 differ by over 0.1 eV. In 8 of those Psi4's total energies are the higher, as they would be if it stopped in a higher state. The median difference is 0.3 meV. ", "ionisation": {"vertical_ionisation_energy": {"eV": {"ωB97M-V": 9.06, "PBE0-D3(BJ)": 8.91, "r²SCAN-D4": 8.7, "B2GP-PLYP-D3(BJ)": 9.08}, "agreement": "They agree on its sign, and span 0.38 eV (4% of ωB97M-V's).", "of_which_eV": {"spin–orbit": -0.01}}, "adiabatic_ionisation_energy": {"eV": {"ωB97M-V": 8.26, "PBE0-D3(BJ)": 8.19, "r²SCAN-D4": 8.07, "B2GP-PLYP-D3(BJ)": 8.29}, "agreement": "They agree on its sign, and span 0.22 eV (3% of ωB97M-V's).", "of_which_eV": {"zero-point": -0.03, "spin–orbit": -0.02}}, "the_ion's_relaxation_from_the_neutral's_structure_in_ωB97M-V_eV": -0.77, "the_orbital_that_is_emptied_in_ωB97M-V": {"percent_on": {"C 2p": 83, "O 2p": 8, "Hf 5d": 6}, "rms_radius_Å": 1.9, "without_that_electron_it_is_a": "doublet"}}, "attachment": {"adiabatic_electron_affinity": {"eV": {"ωB97M-V": -0.81, "PBE0-D3(BJ)": -0.75, "r²SCAN-D4": -0.66, "B2GP-PLYP-D3(BJ)": -0.8}, "agreement": "They agree on its sign, and span 0.15 eV (19% of ωB97M-V's).", "of_which_eV": {"zero-point": -0.04, "spin–orbit": -0.06}}, "anion's_vertical_detachment_energy": {"eV": {"ωB97M-V": 1.04, "PBE0-D3(BJ)": 1.09, "r²SCAN-D4": 1.15, "B2GP-PLYP-D3(BJ)": 1.04}, "agreement": "They agree on its sign, and span 0.11 eV (11% of ωB97M-V's).", "of_which_eV": {"spin–orbit": 0.0}}, "the_extra_electron's_orbital_in_the_relaxed_anion_in_ωB97M-V": {"percent_on": {"Hf 5d": 57, "Hf 6s": 28, "C 2p": 5, "O 2p": 4, "beyond the free atoms' filled and partly filled shells": 5}, "rms_radius_Å": 1.9, "without_that_electron_it_is_a": "singlet"}, "notes": ["At the neutral's structure, HfCp(OH)3⁻ isn't bound in these calculations, so no vertical affinity is given.", "In ωB97M-V the anion lies above the neutral and a free electron, so it's at best metastable."]}, "breaking": {"a_threshold_is": "The least energy that an electron has to bring, for two parts at rest in their lowest forms. An ion can appear later than that, since no barrier or rate of breaking is calculated, and attachment happens only at the molecule's resonances, which aren't calculated either. A negative threshold means that the step gives out energy. To break a bond into neutrals or an ion pair, an electron usually has to excite the molecule first, which can take several eV more than the energy given. Only the breaks that are listed were calculated, and another, such as one within a ligand or the loss of H2 or HX, may need less.", "breaks": [{"parts": [{"species": "Hf(OH)3", "name": "trihydroxohafnium", "spins": {"Hf(OH)3": "doublet", "Hf(OH)3⁺": "singlet", "Hf(OH)3⁻": "singlet"}, "in_ωB97M-V_eV": {"adiabatic ionisation energy": 6.38, "adiabatic electron affinity": 0.44}}, {"species": "Cp", "name": "cyclopentadienyl radical", "spins": {"Cp": "doublet", "Cp⁺": "triplet", "Cp⁻": "singlet"}, "in_ωB97M-V_eV": {"adiabatic ionisation energy": 8.32, "adiabatic electron affinity": 1.78}}], "thresholds": [{"bond dissociation energy at 0 K": "HfCp(OH)3 → Hf(OH)3 + Cp", "eV": {"ωB97M-V": 4.18, "PBE0-D3(BJ)": 4.03, "r²SCAN-D4": 3.96, "B2GP-PLYP-D3(BJ)": 4.25}, "agreement": "They agree on its sign, and span 0.29 eV (7% of ωB97M-V's).", "of_which_eV": {"zero-point": -0.16, "spin–orbit": 0.03}}, {"dissociative ionisation": "e⁻ + HfCp(OH)3 → Hf(OH)3⁺ + Cp + 2 e⁻", "eV": {"ωB97M-V": 10.56, "PBE0-D3(BJ)": 10.44, "r²SCAN-D4": 10.41, "B2GP-PLYP-D3(BJ)": 10.67}, "agreement": "They agree on its sign, and span 0.26 eV (2% of ωB97M-V's).", "of_which_eV": {"zero-point": -0.09, "spin–orbit": 0.0}, "dissociation_energy_of_HfCp(OH)3⁺_into_these_in_ωB97M-V_eV": 2.3}, {"dissociative ionisation": "e⁻ + HfCp(OH)3 → Hf(OH)3 + Cp⁺ + 2 e⁻", "eV": {"ωB97M-V": 12.5, "PBE0-D3(BJ)": 12.27, "r²SCAN-D4": 12.15, "B2GP-PLYP-D3(BJ)": 12.43}, "agreement": "They agree on its sign, and span 0.35 eV (3% of ωB97M-V's).", "of_which_eV": {"zero-point": -0.08, "spin–orbit": 0.03}, "dissociation_energy_of_HfCp(OH)3⁺_into_these_in_ωB97M-V_eV": 4.24}, {"dissociative attachment": "e⁻ + HfCp(OH)3 → Hf(OH)3⁻ + Cp", "eV": {"ωB97M-V": 3.74, "PBE0-D3(BJ)": 3.6, "r²SCAN-D4": 3.62, "B2GP-PLYP-D3(BJ)": 3.79}, "agreement": "They agree on its sign, and span 0.19 eV (5% of ωB97M-V's).", "of_which_eV": {"zero-point": -0.22, "spin–orbit": 0.05}, "dissociation_energy_of_HfCp(OH)3⁻_into_these_in_ωB97M-V_eV": 2.94}, {"dissociative attachment": "e⁻ + HfCp(OH)3 → Hf(OH)3 + Cp⁻", "eV": {"ωB97M-V": 2.4, "PBE0-D3(BJ)": 2.29, "r²SCAN-D4": 2.27, "B2GP-PLYP-D3(BJ)": 2.41}, "agreement": "They agree on its sign, and span 0.14 eV (6% of ωB97M-V's).", "of_which_eV": {"zero-point": -0.16, "spin–orbit": 0.03}, "dissociation_energy_of_HfCp(OH)3⁻_into_these_in_ωB97M-V_eV": 1.6}, {"ion pair": "e⁻ + HfCp(OH)3 → Hf(OH)3⁺ + Cp⁻ + e⁻", "eV": {"ωB97M-V": 8.78, "PBE0-D3(BJ)": 8.71, "r²SCAN-D4": 8.73, "B2GP-PLYP-D3(BJ)": 8.83}, "agreement": "They agree on its sign, and span 0.12 eV (1% of ωB97M-V's).", "of_which_eV": {"zero-point": -0.09, "spin–orbit": 0.0}}]}, {"parts": [{"species": "HfCp(OH)2", "name": "(cyclopentadienyl)dihydroxohafnium", "spins": {"HfCp(OH)2": "doublet", "HfCp(OH)2⁺": "singlet", "HfCp(OH)2⁻": "singlet"}, "in_ωB97M-V_eV": {"adiabatic ionisation energy": 5.81, "adiabatic electron affinity": 0.06}}, {"species": "OH", "name": "hydroxyl radical", "spins": {"OH": "doublet", "OH⁺": "triplet", "OH⁻": "singlet"}, "in_ωB97M-V_eV": {"adiabatic ionisation energy": 12.98, "adiabatic electron affinity": 1.7}}], "thresholds": [{"bond dissociation energy at 0 K": "HfCp(OH)3 → HfCp(OH)2 + OH", "eV": {"ωB97M-V": 5.38, "PBE0-D3(BJ)": 5.19, "r²SCAN-D4": 5.24, "B2GP-PLYP-D3(BJ)": 5.38}, "agreement": "They agree on its sign, and span 0.19 eV (4% of ωB97M-V's).", "of_which_eV": {"zero-point": -0.09, "spin–orbit": 0.02}}, {"dissociative ionisation": "e⁻ + HfCp(OH)3 → HfCp(OH)2⁺ + OH + 2 e⁻", "eV": {"ωB97M-V": 11.19, "PBE0-D3(BJ)": 11.05, "r²SCAN-D4": 11.19, "B2GP-PLYP-D3(BJ)": 11.22}, "agreement": "They agree on its sign, and span 0.17 eV (2% of ωB97M-V's).", "of_which_eV": {"zero-point": -0.04, "spin–orbit": 0.01}, "dissociation_energy_of_HfCp(OH)3⁺_into_these_in_ωB97M-V_eV": 2.93}, {"dissociative ionisation": "e⁻ + HfCp(OH)3 → HfCp(OH)2 + OH⁺ + 2 e⁻", "eV": {"ωB97M-V": 18.35, "PBE0-D3(BJ)": 18.14, "r²SCAN-D4": 18.23, "B2GP-PLYP-D3(BJ)": 18.31}, "agreement": "They agree on its sign, and span 0.21 eV (1% of ωB97M-V's).", "of_which_eV": {"zero-point": -0.13, "spin–orbit": 0.02}, "dissociation_energy_of_HfCp(OH)3⁺_into_these_in_ωB97M-V_eV": 10.09}, {"dissociative attachment": "e⁻ + HfCp(OH)3 → HfCp(OH)2⁻ + OH", "eV": {"ωB97M-V": 5.32, "PBE0-D3(BJ)": 5.11, "r²SCAN-D4": 5.18, "B2GP-PLYP-D3(BJ)": 5.21}, "agreement": "They agree on its sign, and span 0.21 eV (4% of ωB97M-V's).", "of_which_eV": {"zero-point": -0.16, "spin–orbit": 0.05}, "dissociation_energy_of_HfCp(OH)3⁻_into_these_in_ωB97M-V_eV": 4.51}, {"dissociative attachment": "e⁻ + HfCp(OH)3 → HfCp(OH)2 + OH⁻", "eV": {"ωB97M-V": 3.67, "PBE0-D3(BJ)": 3.61, "r²SCAN-D4": 3.63, "B2GP-PLYP-D3(BJ)": 3.64}, "agreement": "They agree on its sign, and span 0.06 eV (2% of ωB97M-V's).", "of_which_eV": {"zero-point": -0.09, "spin–orbit": 0.02}, "dissociation_energy_of_HfCp(OH)3⁻_into_these_in_ωB97M-V_eV": 2.86}, {"ion pair": "e⁻ + HfCp(OH)3 → HfCp(OH)2⁺ + OH⁻ + e⁻", "eV": {"ωB97M-V": 9.48, "PBE0-D3(BJ)": 9.47, "r²SCAN-D4": 9.58, "B2GP-PLYP-D3(BJ)": 9.48}, "agreement": "They agree on its sign, and span 0.11 eV (1% of ωB97M-V's).", "of_which_eV": {"zero-point": -0.04, "spin–orbit": 0.01}}]}], "notes": ["In ωB97M-V the lowest dissociative ionisation here is e⁻ + HfCp(OH)3 → Hf(OH)3⁺ + Cp + 2 e⁻, at 10.56 eV. It's the lowest in the other methods too.", "In ωB97M-V the lowest dissociative attachment here is e⁻ + HfCp(OH)3 → Hf(OH)3 + Cp⁻, at 2.40 eV. It's the lowest in the other methods too."]}, "structures": [{"species": "HfCp(OH)3", "spin": "singlet", "in_ωB97X-D3(BJ)": {"parts": [{"part": "Hf", "count": 1, "Hirshfeld_charge_e": 0.72}, {"part": "Cp", "count": 1, "distances_Å": {"Hf–C": [2.515, 2.521, 2.524, 2.525, 2.526]}, "Hirshfeld_charge_e": -0.04}, {"part": "OH", "count": 3, "distances_Å": {"Hf–O": 1.945}, "Hirshfeld_charge_e": -0.23}], "angles_degrees": {"Cp–Hf–O": [113, 114], "O–Hf–O": [105]}, "zero_point_energy_eV": 3.298, "atoms_Å": "Hf 0.000 0.000 0.000; C -1.403 1.878 -0.933; C -0.970 1.108 -2.046; C 0.435 1.247 -2.152; C 0.875 2.087 -1.097; C -0.266 2.487 -0.353; H -2.430 1.968 -0.577; H -1.606 0.505 -2.694; H 1.071 0.764 -2.893; H 1.907 2.372 -0.892; H -0.262 3.125 0.530; O 1.324 -1.276 -0.634; H 1.986 -1.635 -1.218; O 0.565 0.450 1.807; H 0.819 1.038 2.513; O -1.628 -1.045 0.228; H -2.554 -1.211 0.070"}}, {"species": "HfCp(OH)3⁺", "spin": "doublet", "⟨S²⟩_in_ωB97M-V": 0.76, "starts_relaxed": {"by the learned potential": 36, "by DFT": 2}, "in_ωB97X-D3(BJ)": {"parts": [{"part": "Hf", "count": 1, "Hirshfeld_charge_e": 0.84, "Hirshfeld_spin": 0.04}, {"part": "Cp", "count": 1, "distances_Å": {"Hf–C": [2.609, 2.664, 2.67, 2.7, 2.706]}, "Hirshfeld_charge_e": 0.61, "Hirshfeld_spin": 0.88}, {"part": "OH", "count": 2, "distances_Å": {"Hf–O": 1.905}, "Hirshfeld_charge_e": -0.15, "Hirshfeld_spin": 0.04}, {"part": "OH", "count": 1, "distances_Å": {"Hf–O": 1.896}, "Hirshfeld_charge_e": -0.15, "Hirshfeld_spin": 0.0}], "angles_degrees": {"Cp–Hf–O": [104, 106, 116], "O–Hf–O": [109, 114]}, "zero_point_energy_eV": 3.271, "atoms_Å": "Hf 0.000 0.000 0.000; C -1.955 1.722 -0.131; C -2.359 0.844 0.904; C -2.638 -0.477 0.319; C -2.471 -0.376 -1.036; C -2.074 1.014 -1.342; H -1.689 2.773 -0.019; H -2.458 1.097 1.963; H -2.938 -1.359 0.884; H -2.610 -1.162 -1.780; H -1.909 1.413 -2.345; O 0.096 -1.142 1.522; H 0.395 -1.715 2.228; O 1.169 1.469 0.268; H 1.852 2.123 0.414; O 0.457 -0.862 -1.637; H 0.935 -1.307 -2.338"}}, {"species": "HfCp(OH)3⁻", "spin": "doublet", "⟨S²⟩_in_ωB97M-V": 0.75, "starts_relaxed": {"by the learned potential": 36, "by DFT": 3}, "in_ωB97X-D3(BJ)": {"parts": [{"part": "Hf", "count": 1, "Hirshfeld_charge_e": 0.43, "Hirshfeld_spin": 0.77}, {"part": "Cp", "count": 1, "distances_Å": {"Hf–C": [2.545, 2.574, 2.596, 2.615, 2.627]}, "Hirshfeld_charge_e": -0.4, "Hirshfeld_spin": 0.16}, {"part": "OH", "count": 1, "distances_Å": {"Hf–O": 2.06}, "Hirshfeld_charge_e": -0.33, "Hirshfeld_spin": 0.02}, {"part": "OH", "count": 1, "distances_Å": {"Hf–O": 2.085}, "Hirshfeld_charge_e": -0.35, "Hirshfeld_spin": 0.02}, {"part": "OH", "count": 1, "distances_Å": {"Hf–O": 2.049}, "Hirshfeld_charge_e": -0.35, "Hirshfeld_spin": 0.03}], "angles_degrees": {"Cp–Hf–O": [100, 104, 169], "O–Hf–O": [80, 82, 146]}, "zero_point_energy_eV": 3.342, "atoms_Å": "Hf 0.000 0.000 0.000; C -0.642 1.519 1.938; C 0.769 1.661 1.810; C 1.041 2.324 0.593; C -0.196 2.619 -0.033; C -1.234 2.139 0.803; H -1.173 1.080 2.783; H 1.518 1.239 2.479; H 2.032 2.512 0.181; H -0.322 3.112 -0.999; H -2.303 2.178 0.589; O 1.964 -0.512 0.348; H 2.088 -1.391 -0.029; O -1.528 0.118 -1.413; H -1.945 0.962 -1.598; O -0.095 -1.963 -0.580; H -0.864 -2.067 -1.152"}}], "run_times": ["ωB97X-D3(BJ) relaxations of a neutral species, with its vibrations, and its single points in four functionals and with spin–orbit coupling, and its ions at that structure, its Hartree–Fock orbitals and its dipole in small fields, in PySCF, 2 runs (15 to 17 atoms): 1,024 to 1,027 s each on 8 vCPUs (AMD EPYC).", "search over the ions' shapes, conformers and spins, with the learned potential OrbMol-v2, 4 runs (7 to 17 atoms): 28 to 168 s each on 4 vCPUs (AMD EPYC).", "ωB97X-D3(BJ) relaxations of a cation, with its vibrations, and its single points in four functionals and with spin–orbit coupling, in PySCF, 2 runs (15 to 17 atoms): 739 to 2,030 s each on 8 vCPUs (AMD EPYC, Intel Xeon).", "ωB97X-D3(BJ) relaxations of an anion, with its vibrations, and its single points in four functionals and with spin–orbit coupling, in PySCF, 2 runs (15 to 17 atoms): 1,420 to 3,371 s each on 8 vCPUs (AMD EPYC).", "ωB97X-D3(BJ) relaxations of a neutral species, with its vibrations, and its single points in four functionals and with spin–orbit coupling, and its ions at that structure, its Hartree–Fock orbitals and its dipole in small fields, in PySCF, 3 runs (2 to 10 atoms): 21 to 552 s each on 4 vCPUs (AMD EPYC, Intel Xeon).", "ωB97X-D3(BJ) relaxations of a cation, with its vibrations, and its single points in four functionals and with spin–orbit coupling, in PySCF, 3 runs (2 to 10 atoms): 16 to 537 s each on 4 vCPUs (AMD EPYC).", "ωB97X-D3(BJ) relaxations of an anion, with its vibrations, and its single points in four functionals and with spin–orbit coupling, in PySCF, 3 runs (2 to 10 atoms): 16 to 767 s each on 4 vCPUs (AMD EPYC)."]}